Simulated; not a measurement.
{"formula": "Cs2LiAgCl4", "space_group": "P4mm", "property": "relaxed structure and formation energy", "method": {"name": "r²SCAN+rVV10", "program": "dft"}, "notes": ["A learned potential took the relaxation's first steps, and DFT finished it. No distortion of lower symmetry was looked for, except any that an order of spins or orbitals brings, so the crystal may be unstable against one.", "The hull is built from a list of measured and predicted phases of these elements, in the same method. Most of those were relaxed by a learned potential and then loosely by DFT, which in a few left the potential's cell as it was.", "In our tests the cohesive energies of 22 transition metals missed by 0.4 eV per atom on average, and a compound carries its elements' errors in proportion.", "A label such as Cs1 counts that element's sites, in the structure's order.", "The formation energy is relative to bcc Cs, bcc Li, fcc Ag and Cl₂ molecules.", "Our list of phases has no other structure of this formula, so none was compared.", "r²SCAN+rVV10 puts Cu's and Ag's filled d levels too high, so such a compound's gap is typically 1 to 2 eV too narrow, and can close."], "structure": {"cell": {"a": 4.935, "c": 9.604}, "sites": [["Cs", "1a", 0, 0, 0], ["Cs", "1b", 0.5, 0.5, 0.4054], ["Li", "1a", 0, 0, 0.6051], ["Ag", "1b", 0.5, 0.5, 0.7947], ["Cl", "1a", 0, 0, 0.3632], ["Cl", "1b", 0.5, 0.5, 0.0549], ["Cl", "2c", 0.5, 0, 0.6838]], "relaxed_in": "r²SCAN+rVV10", "before_relaxation": {"source": "a calculated one from the Open Quantum Materials Database", "space_group": "P4mm", "cell": {"a": 5.002, "c": 9.794}, "sites": [["Cs", "1a", 0, 0, 0], ["Cs", "1b", 0.5, 0.5, 0.3938], ["Li", "1a", 0, 0, 0.5973], ["Ag", "1b", 0.5, 0.5, 0.7829], ["Cl", "1a", 0, 0, 0.3573], ["Cl", "1b", 0.5, 0.5, 0.0417], ["Cl", "2c", 0.5, 0, 0.6737]]}}, "values": {"formation_energy_eV_per_atom": -1.868, "energy_above_hull_meV_per_atom": 9, "cohesive_energy_eV_per_atom": 3.32, "band_gap_eV": 3.25, "gap_is_direct": false, "least_direct_gap_eV": 3.97, "density_g_per_cm3": 3.71, "volume_Å3_per_atom": 29.23, "magnetic_order": "none", "dimensions_of_bonding": 3, "is_polar": true, "nearest_neighbours_Å": {"Li–Cl": 2.32, "Ag–Cl": 2.5, "Cs–Cl": 3.37}, "neighbours": {"Cs1": "9 Cl (1 at 3.49, 4 at 3.53 and 4 at 3.91 Å) and 1 Li at 3.79 Å", "Cs2": "9 Cl (1 at 3.37, 4 at 3.51 and 4 at 3.64 Å)", "Li": "5 Cl (1 at 2.32 and 4 at 2.58 Å) [LiCl₅ square pyramid]", "Ag": "5 Cl (1 at 2.50 and 4 at 2.69 Å) [AgCl₅ square pyramid]", "Cl1": "1 Li at 2.32 Å and 5 Cs (1 at 3.49 and 4 at 3.51 Å)", "Cl2": "1 Ag at 2.50 Å and 5 Cs (1 at 3.37 and 4 at 3.53 Å)", "Cl3": "2 Li at 2.58 Å, 2 Ag at 2.69 Å and 4 Cs (2 at 3.64 and 2 at 3.91 Å)"}, "shortest_distances_of_other_pairs_Å": {"Cs–Ag": 3.74, "Li–Ag": 3.94}, "lowest_mixture_of_other_formulas": [{"formula": "CsAgCl2", "space_group": "Cmcm", "share_of_atoms": 0.5, "formation_energy_eV_per_atom": -1.518, "structure_is_from": "the Materials Project"}, {"formula": "Cs3Li2Cl5", "space_group": "Imm2", "share_of_atoms": 0.417, "formation_energy_eV_per_atom": -2.257, "structure_is_from": "the Materials Project"}, {"formula": "LiCl", "space_group": "Fm-3m", "share_of_atoms": 0.083, "formation_energy_eV_per_atom": -2.126, "structure_is_from": "the Materials Project"}], "energy_above_that_mixture_meV_per_atom": 9}, "notes_on_the_results": {"notes": ["Through its 5 Cl, Li shares edges with 4 Ag, and corners with 4 Li (Li–Cl–Li 146°). Through its 5 Cl, Ag shares edges with 4 Li, and corners with 4 Ag (Ag–Cl–Ag 133°). That count leaves out Cs.", "No moments survive from a start with parallel spins.", "The band gap is indirect, from M to Γ. The least direct gap lies at Γ."], "on_the_method": {"known_error": "On compounds with a large volume per atom in our tests, it missed measured formation enthalpies by 0.06 eV per atom and volumes by 1.7% on average. Its competing phases and elements may have used any of our builds. Put on one zero, their energies agreed within 0.13 meV per atom in nine of ten, but about one magnetic run in fifty ended in another state."}}, "run_times": {"relaxation_and_ground_state": ["The learned potential PET-MAD, first guess at the structure, which DFT may not use (8 atoms): 17 s on 4 vCPUs (AMD EPYC).", "r²SCAN+rVV10 single point, 2 runs (8 atoms): 8 s (75 k-points, spin-polarised) and 9 s (192 k-points) on 4 vCPUs (AMD EPYC).", "r²SCAN+rVV10 relaxation (8 atoms, 75 k-points, 5 steps): 10 s on 4 vCPUs (AMD EPYC).", "r²SCAN+rVV10 single point with band energies, 2 runs (8 atoms, 75 k-points): 7 s (bands at 7 k-points) and 10 s (bands at 45 k-points) on 4 vCPUs (AMD EPYC).", "Together these used 4.1 vCPU-minutes."]}}